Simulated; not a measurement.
{"formula": "Zn2GeSiP4", "space_group": "I-4", "property": "dielectric response", "method": {"name": "r²SCAN perturbation theory, at 0 K", "program": "dft", "known_error": "In our tests against measurements, in r²SCAN, electronic permittivities of main-group and closed-shell compounds were typically 4% too high (65 crystals), and static ones under 20 were 4% off (85, mostly measured at room temperature)."}, "notes": ["In our tests on crystals that have gaps under 1.5 eV and no Pb or Bi, the electronic permittivity was up to 40% off.", "The indices and the reflectance, at normal incidence, hold well below the gap and above the vibrations, and the polarisability is by Clausius and Mossotti's relation. A single permittivity is a mean over directions, and the single index and the reflectance follow from the mean electronic permittivity. The principal indices are listed lowest first, and the birefringence is their spread.", "Tensors have x along a and y in the plane of a and b, and a Born tensor is that of the atom at its site's listed position, with a row for each direction of the field. An element's sites are numbered in the structure's order.", "The listed frequencies are harmonic, at Γ and transverse, with each degenerate set given once. Stability away from Γ wasn't calculated.", "The static permittivity is for a cell that keeps its shape, so it leaves out any part from a piezoelectric strain.", "The remaining notes are on the crystal's structure and ground state.", "The gap in r²SCAN is typically 20 to 30% too narrow, by our tests."], "caution": "Some of these results are doubtful; see the notes after them.", "structure": {"cell": {"a": 5.412, "c": 10.595}, "sites": [["Zn", "2a", 0, 0, 0], ["Zn", "2c", 0, 0.5, 0.25], ["Ge", "2b", 0, 0, 0.5], ["Si", "2d", 0, 0.5, 0.75], ["P", "8g", 0.2395, 0.2562, 0.6277]], "relaxed_in": "r²SCAN", "starting_structure": "a calculated one from the Open Quantum Materials Database"}, "values": {"static_permittivity": 11.7, "electronic_permittivity": 10.0, "ionic_permittivity": 1.71, "refractive_index": 3.17, "principal_refractive_indices": [3.156, 3.156, 3.188], "birefringence": 0.032, "reflectance_below_the_gap": 0.27, "electronic_polarisability_Å3_per_formula_unit": 27.8, "static_permittivity_tensor": [[11.7, 0, 0], [0, 11.7, 0], [0, 0, 11.9]], "electronic_permittivity_tensor": [[9.96, 0, 0], [0, 9.96, 0], [0, 0, 10.2]], "born_charges_e": [{"site": "Zn1", "mean": 1.63, "tensor": [[1.66, 0.06, 0], [-0.06, 1.66, 0], [0, 0, 1.55]]}, {"site": "Zn2", "mean": 1.6, "tensor": [[1.73, -0.06, 0], [0.06, 1.73, 0], [0, 0, 1.36]]}, {"site": "Ge", "mean": 2.18, "tensor": [[2.09, -0.08, 0], [0.08, 2.09, 0], [0, 0, 2.35]]}, {"site": "Si", "mean": 2.13, "tensor": [[2.06, 0.29, 0], [-0.29, 2.06, 0], [0, 0, 2.27]]}, {"site": "P", "mean": -1.88, "tensor": [[-1.81, 0.03, 0.14], [0.13, -1.96, -0.15], [0.19, -0.03, -1.88]]}], "infrared_active_frequencies_cm-1": [106, 126, 140, 161, 236, 289, 327, 345, 372, 392, 471, 473], "permittivity_that_each_adds": [0.0, 0.0, 0.0, 0.05, 0.21, 0.11, 0.18, 0.27, 0.3, 0.01, 0.4, 0.18], "other_optical_frequencies_cm-1": [323, 332, 375], "highest_polar_longitudinal_frequency_cm-1": 487}, "ground_state": {"method": "r²SCAN", "program": "dft", "energy_above_hull_meV_per_atom": 0, "magnetic_order": "none"}, "notes_on_the_results": {"notes": ["The k-mesh may be coarse for the vibrations. It wasn't refined further, since a small error in their forces would change the static permittivity by under 4%.", "Of the 1.71 that the ions add to the mean permittivity, 0.40 comes from the vibration at 471 cm⁻¹ (kinetic energy 57% Si and 42% P), 0.30 from that at 372 cm⁻¹ (74% P and 23% Ge) and 0.27 from that at 345 cm⁻¹ (80% P and 15% Zn). The lowest vibration that adds 0.1 or more is at 236 cm⁻¹ (38% Zn, 27% P, 23% Si and 12% Ge), and adds 0.21. The polar vibrations' mean frequency, weighted by what each adds and taken over inverse squares, is 345 cm⁻¹. That leaves out those under 236 cm⁻¹, which together add only 0.05.", "The lowest optical vibration's kinetic energy is 69% Zn and 20% P, and the highest one's 53% Si and 47% P."]}, "run_times": {"this_property": ["r²SCAN DFPT Γ-point phonons, permittivity and Born charges with their ground state (8 atoms, 5×5×5 k-mesh, 6×6×6 k-mesh for the field's response in a reduced basis): 2.5 min on 16 vCPUs (AMD EPYC)."]}}